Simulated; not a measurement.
{"title": "On bare monoclinic HfO₂(-111), one Hf atom takes 2 OCH₃", "sort": "removal by an acid", "process": "A model of a step in thermal atomic layer etching. Materials and reagents are varied systematically, so this pair needn't be a known or workable etch.", "surface": "bare monoclinic HfO₂(-111). The reacting atom is one of the top Hf atoms, chosen for its low coordination. It starts with 6 O as neighbours.", "notation": "Each energy is that of its equation's right side less the left, so it's negative where energy is released. What isn't in square brackets is a gas.", "series": [{"series": "On oxides, a metal atom takes 2 OCH₃", "what_changes": "the surface", "here": "bare monoclinic HfO₂(-111)"}, {"series": "On bare monoclinic HfO₂(-111), one Hf atom takes 2 of an anionic ligand", "what_changes": "the ligand", "here": "OCH₃"}, {"series": "On bare monoclinic HfO₂(-111), one Hf atom takes one OCH₃ after another", "what_changes": "their number", "here": 2}], "method": {"slab": "The slab was cut from the bulk crystal, with 3 trilayers, of which the lowest is held. Its back is bare and relaxed. For this record DFT relaxed all but the 36 held atoms of the slab's 108 (Hf₃₆O₇₂), in a periodic cell of 11.87 by 12.09 Å at 114° (1.31 nm²) that is 27.5 Å high.", "dft": "Plane-wave PAW DFT in our DFT code, with a cutoff of 570 eV (around which the plane waves fade out), the Γ point alone, Gaussian smearing of 0.02 eV and a dipole correction. Each gas is one molecule in a box, at the same cutoff. Structures were converged on r²SCAN+rVV10's own forces, to 0.03 eV/Å unless a doubt says otherwise, by our optimiser, in which a learned potential only chooses the next point. Each energy is then a single point with a search for lower electronic states, magnetic ones included. The values in HSE06-D3(BJ), rev-vdW-DF2, RPBE and ωB97M-V are such single points on r²SCAN+rVV10's structures, and not those methods' own minima or saddles. RPBE has no dispersion term, so can put a state that dispersion binds, as it does a large adsorbed molecule, far too high. VASP 6.6.1 repeated r²SCAN+rVV10's single points, with its own PAW datasets and a cutoff of 600 eV.", "search": "Each changed surface was searched with the potential PET-MAD-S 1.6, learned from r²SCAN without spin, with D3(BJ) added, in 480 to 528 relaxations from random starts, short hot dynamics, ligands placed anew, hops of anions and hops of protons. Only forms in which every ligand is whole and bonded to the reacting atom, and no other metal atom has moved by over 1.6 Å, were counted. Those counts include a deeper search, from new starts and with more moves of anions, for the surface with 1 OCH₃ on its Hf atom and 1 H on its O atoms and the surface with 2 OCH₃ on its Hf atom and 2 H on its O atoms. Molecules' shapes and spins were searched with the learned potential OrbMol-v2. DFT relaxed the lowest one or few of each, and its own lowest is given. A lower form may exist."}, "known_errors": ["This sort missed our check against whether acetylacetone etches oxide powders continuously, a little or not at all, which tests only an order. Over 9 cases, the energy of an atom's whole removal from one flat face in r²SCAN+rVV10 put 7 of 20 like pairs (35%) in the measured order, where the mark was 75% and chance gives 50%. So these energies alone don't tell which oxides an acid etches. No other acid was tested. Split afterwards, 4 of 6 pairs of one valence were right, but only 3 of the other 14. The likely reason is that these energies lack the entropy of the gas that is used up, and so favour a metal that takes more ligands.", "A search with twice the effort and another seed led DFT to a form of one of the changed surfaces over 0.1 eV lower in 11 of 46 repeated cases (by up to 1.33 eV). Those repeats were made without any deeper search. On halides, slabs with 1.5 to 2.1 times the atoms changed 12 cases' energies by 0.076 eV on average (2.1% of their mean size), and by at most 0.22. VASP, on the same structures and where it found the same total moments, changed 26 cases' energies by 0.035 eV on average (1.3% of their mean size), and by at most 0.18. A finer k-mesh changed 24 cases' energies by 0.007 eV on average (0.2% of their mean size), and by at most 0.08.", "With two or more ligands on the atom, one search alone can miss a far lower form. ", "Molecules and crystals passed our check of the changes between like cases, against measured or tabulated enthalpies, which include the vibrations that these energies lack. r²SCAN+rVV10's mean errors, with their shares of the enthalpies' mean size, were 0.17 eV (5%) for 19 sublimations of halides, 0.10 eV (9%) for 13 gaseous dimers and adducts, 0.31 eV (33%) for 9 gas reactions that each exchange two to four F for Cl (half of it from InF₃ alone) and 0.33 eV (35%) for 4 reactions that form gaseous acetylacetonates. In the first two groups its values mostly lie above the enthalpies. On r²SCAN+rVV10's structures the four shares were 4, 8, 50 and 52% in HSE06-D3(BJ); 11, 10, 39 and 46% in rev-vdW-DF2; 43, 42, 41 and 53% in RPBE; 4, 5, 35 and 24% in ωB97M-V.", "Energies are electronic ones, extrapolated to no smearing, with no zero-point, thermal or entropy terms and no spin–orbit coupling. They hold for this slab and coverage, and the slab's size wasn't varied for this case.", "These are differences between minima. No barrier was calculated, nor any decomposition of the ligands, and each gas is the one written molecule, though some would condense or form larger ones."], "values": [{"quantity": "energy to take up the last ligand from its acid", "definition": "[the surface with 1 OCH₃ on its Hf atom and 1 H on its O atoms] + CH₃OH → [the surface with 2 OCH₃ on its Hf atom and 2 H on its O atoms]", "eV": {"r²SCAN+rVV10": -1.66, "HSE06-D3(BJ)": -1.57, "rev-vdW-DF2": -1.41, "RPBE": -0.49, "ωB97M-V": -1.73, "r²SCAN+rVV10 in VASP": -1.7}, "agreement": "The 4 methods with dispersion agree on the sign, and span 0.32 eV, or 19% of r²SCAN+rVV10's value. RPBE, without dispersion, has the same sign as r²SCAN+rVV10."}], "notes": ["With 1 OCH₃, a ligand is mainly bonded to a neighbouring Hf atom.", "With 2 OCH₃, 1 of the surface's own O has changed site. That state's energy includes this, on which the methods can differ much.", "With 2 OCH₃, a ligand is mainly bonded to a neighbouring Hf atom."], "states": {"about": "All of these are r²SCAN+rVV10's, unless a key names another method. An atom's number is its place in the cell, and a bonded neighbour is any atom within about 1.3 times the sum of the covalent radii. A slab's gap and edges are those of the whole thin slab at its k-points, surface states and underside included, so they aren't the material's own. The dipole is the whole cell's, and is positive where its positive end is on top. Numbers differ from state to state. Positions are those of the reacting atom, its ligands and their bonded neighbours, or of the atoms around a vacancy, with the vacuum along +z.", "each": [{"state": "the starting surface", "formula": "Hf₃₆O₇₂", "bonded_neighbours_Å": {"Hf99": "O106 1.97, O75 1.99, O96 2.11, O78 2.24, O102 2.26, O105 2.26"}, "bonds_that_tie_it_to_the_surface_Å": {"Hf99": [1.97, 1.99, 2.11, 2.24, 2.26, 2.26]}, "bader_charges_e": {"Hf99": 2.69}, "gap_eV": {"r²SCAN+rVV10": 4.56, "HSE06-D3(BJ)": 5.67}, "band_edges_from_the_vacuum_eV": {"r²SCAN+rVV10": {"highest_filled": -6.86, "lowest_empty": -2.3}, "HSE06-D3(BJ)": {"highest_filled": -7.54, "lowest_empty": -1.87}}, "dipole_e_Å": 0.0, "positions_Å": "O75 -0.26 2.71 12.28; O78 -3.05 3.57 12.62; O96 0.09 5.15 13.83; Hf99 -1.19 3.47 13.87; O102 -2.40 1.60 14.22; O105 -2.34 5.36 14.33; O106 0.33 2.60 14.77"}, {"state": "the surface with 1 OCH₃ on its Hf atom and 1 H on its O atoms", "formula": "Hf₃₆CH₄O₇₃", "other_starts_relaxed_by_dft_lie_higher_by_eV": [0.03, 0.05, 0.1], "bonded_neighbours_Å": {"Hf99": "O75 2.03, O78 2.08, O96 2.16, O106 2.17, O105 2.18, O102 2.19, O109 2.63", "H114": "O106 0.96"}, "bonds_that_tie_it_to_the_surface_Å": {"Hf99": [2.03, 2.08, 2.16, 2.17, 2.18, 2.19]}, "ligands'_bonds_to_metal_atoms_Å": ["OCH₃: O109–Hf84 2.46, O109–Hf89 2.13, O109–Hf99 2.63"], "rise_from_its_starting_place_Å": -0.01, "bader_charges_e": {"Hf99": 2.74, "O109": -1.27, "sum over the ligands": -0.71}, "gap_eV": {"r²SCAN+rVV10": 4.54, "HSE06-D3(BJ)": 5.59}, "dipole_e_Å": 0.35}, {"state": "the surface with 2 OCH₃ on its Hf atom and 2 H on its O atoms", "formula": "Hf₃₆C₂H₈O₇₄", "other_starts_relaxed_by_dft_lie_higher_by_eV": [0.0, 0.1, 0.47, 0.48, 0.68, 0.68], "bonded_neighbours_Å": {"Hf99": "O75 2.02, O78 2.07, O105 2.16, O102 2.18, O114 2.18, O96 2.19, O109 2.66", "H119": "O79 0.96", "H120": "O107 0.96"}, "bonds_that_tie_it_to_the_surface_Å": {"Hf99": [2.02, 2.07, 2.16, 2.18, 2.19]}, "ligands'_bonds_to_metal_atoms_Å": ["OCH₃: O109–Hf84 2.48, O109–Hf89 2.13, O109–Hf99 2.66", "OCH₃: O114–Hf82 2.17, O114–Hf99 2.18"], "rise_from_its_starting_place_Å": -0.02, "bader_charges_e": {"Hf99": 2.73, "O109": -1.27, "O114": -1.26, "sum over the ligands": -1.43}, "gap_eV": {"r²SCAN+rVV10": 4.41, "HSE06-D3(BJ)": 5.44}, "band_edges_from_the_vacuum_eV": {"r²SCAN+rVV10": {"highest_filled": -6.0, "lowest_empty": -1.59}, "HSE06-D3(BJ)": {"highest_filled": -6.67, "lowest_empty": -1.23}}, "dipole_e_Å": 0.63, "positions_Å": "O75 -0.23 2.77 12.33; O78 -2.95 3.57 12.56; O79 2.36 -0.60 15.18; Hf82 1.49 1.75 13.16; Hf84 -4.16 5.42 13.41; Hf89 -4.26 2.08 13.41; O96 0.17 5.10 13.85; Hf99 -1.32 3.50 13.85; O102 -2.21 1.53 14.15; O105 -2.23 5.41 14.28; O107 -5.90 -1.06 14.90; O109 -3.76 3.49 14.93; C110 -4.16 3.57 16.28; H111 -3.83 2.68 16.83; H112 -3.72 4.46 16.74; H113 -5.25 3.66 16.37; O114 0.39 2.58 14.85; C115 0.39 2.01 16.13; H116 -0.21 2.61 16.83; H117 1.41 1.97 16.53; H118 -0.03 0.99 16.12; H119 1.93 0.14 15.61; H120 -5.39 -0.50 15.50"}, {"state": "CH₃OH", "formula": "CH₄O", "bonded_neighbours_Å": {"H1": "O2 0.96"}, "bader_charges_e": {"H1": 0.56, "O2": -1.11}}]}, "run_times": ["r²SCAN+rVV10 relaxation in our DFT code, with the learned potential PET-MAD choosing the steps, 12 runs (108 to 120 atoms): 40 to 265 s each on 16 vCPUs (AMD EPYC, Intel Xeon).", "r²SCAN+rVV10 single point in our DFT code, with a search for lower electronic states, 12 runs (108 to 120 atoms): 88 to 335 s each on 16 vCPUs (AMD EPYC, AMD EPYC 9755, Intel Xeon, Intel Xeon 6975P-C).", "search for low forms with the learned potential PET-MAD and D3(BJ), 5 runs (111 to 120 atoms): 1,086 to 4,266 s each on 16 vCPUs (AMD EPYC, Intel Xeon).", "search for low forms with the learned potential PET-MAD and D3(BJ), 2 runs (108 to 111 atoms): 1,807 to 2,414 s each on 32 vCPUs (AMD EPYC).", "rev-vdW-DF2 single point in our DFT code, with a search for lower electronic states, 3 runs (108 to 120 atoms): 42 to 191 s each on 16 vCPUs (AMD EPYC, Intel Xeon, Intel Xeon 6975P-C).", "RPBE single point in our DFT code, with a search for lower electronic states, 3 runs (108 to 120 atoms): 43 to 97 s each on 16 vCPUs (AMD EPYC, Intel Xeon 6975P-C).", "HSE06-D3(BJ) single point in our DFT code, with a search for lower electronic states, 2 runs (108 to 114 atoms): 19 to 20 s each on one H200.", "ωB97M-V single point in our DFT code, with a search for lower electronic states, 2 runs (108 to 114 atoms): 45 to 53 s each on one H200.", "HSE06-D3(BJ) single point in our DFT code, with a search for lower electronic states (120 atoms): 1,932 s on 16 vCPUs (Intel Xeon).", "ωB97M-V single point in our DFT code, with a search for lower electronic states (120 atoms): 5,219 s on 16 vCPUs (Intel Xeon).", "search for a molecule's low forms with the learned potential OrbMol-v2 (6 atoms): 9 s on 8 vCPUs (Intel Xeon).", "r²SCAN+rVV10 relaxation of a molecule in our DFT code, with the learned potential OrbMol-v2 choosing the steps (6 atoms): 14 s on 16 vCPUs (AMD EPYC).", "r²SCAN+rVV10 single point of a molecule in our DFT code, with a search for lower electronic states (6 atoms): 38 s on 8 vCPUs (AMD EPYC).", "rev-vdW-DF2 single point of a molecule in our DFT code, with a search for lower electronic states (6 atoms): 20 s on 8 vCPUs (AMD EPYC).", "RPBE single point of a molecule in our DFT code, with a search for lower electronic states (6 atoms): 15 s on 8 vCPUs (AMD EPYC).", "HSE06-D3(BJ) single point of a molecule in our DFT code, with a search for lower electronic states (6 atoms): 24 s on 8 vCPUs (AMD EPYC).", "ωB97M-V single point of a molecule in our DFT code, with a search for lower electronic states (6 atoms): 80 s on 8 vCPUs (AMD EPYC)."]}